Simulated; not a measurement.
{"formula": "Ga2S3", "space_group": "Cc", "property": "a first look at the phonon spectrum and its stability", "method": {"name": "harmonic phonons in a learned potential, starting from the crystal as relaxed in r²SCAN", "program": "the learned potential PET-MAD", "settings": {"potential": "PET-MAD"}, "run_in": "PET-MAD", "by_quantity": ["standard entropy: PET-MAD, harmonic, on a structure that the potential relaxed and DFT didn't, at 298 K", "heat capacity: PET-MAD, harmonic, at constant volume, on a structure that the potential relaxed and DFT didn't, at 298 K", "highest phonon at Γ without LO–TO splitting: PET-MAD, harmonic, on a structure that the potential relaxed and DFT didn't"], "in_general": "The potential, and not DFT, relaxes the crystal. Force constants come from moving each atom in a supercell. A potential has no electric fields or spins, so the LO–TO splitting is missing. In PET-MAD, 14 of 217 non-magnetic crystals known at room temperature have imaginary modes, and nine in ten of the stable ones' entropies lie within 8% of measured ones (CRC Handbook; Robie and Hemingway, 1995). The potential gives the forces, and no DFT is run. Our own scripts relax the crystal, and find the force constants and frequencies at the calculated wavevectors. phonopy interpolates, and the scripts sum over its modes."}, "notes": ["Harmonic phonons in the learned potential PET-MAD, which learned r²SCAN, from moving each atom in a supercell at least 14 Å across. The potential itself relaxed the crystal, to 21.91 Å³ per atom, and every value here is for that structure, which DFT didn't relax. The potential has no electric fields, so a polar insulator's LO–TO splitting is missing, and the top of its spectrum may be too low.", "Dispersion: every mode's frequency in cm⁻¹ along three lines from Γ, in the reciprocal axes of the conventional cell, up to the wave that doubles the primitive cell. A point with * is interpolated."], "structure": {"cell": {"a": 11.254, "b": 6.459, "c": 7.059, "beta": 121.07}, "sites": [["Ga", "4a", 0, 0.0663, 0], ["Ga", "4a", 0.159, 0.4024, 0.4902], ["S", "4a", 0.0304, 0.4128, 0.1076], ["S", "4a", 0.202, 0.0894, 0.6343], ["S", "4a", 0.3631, 0.4129, 0.117]], "relaxed_in": "r²SCAN", "starting_structure": "a measured one from the Crystallography Open Database"}, "values": {"has_no_imaginary_phonon_by_a_learned_potential": true, "lowest_optical_phonon_at_Γ_(negative_if_imaginary)_by_a_learned_potential_in_cm⁻¹": 72, "highest_phonon_at_Γ_without_the_LO_shift_by_a_learned_potential_in_cm⁻¹": 400, "lowest_phonon_among_the_waves_that_double_the_cell_(negative_if_imaginary)_by_a_learned_potential_in_cm⁻¹": 50, "most_imaginary_phonon_(negative_or_0_if_there_is_none)_by_a_learned_potential_in_cm⁻¹": 0, "top_of_the_phonon_spectrum_by_a_learned_potential_in_cm⁻¹": 425, "mean_phonon_frequency_by_a_learned_potential_in_cm⁻¹": 224, "ratio_of_the_lowest_phonon_gap's_upper_edge_to_its_lower_(1_if_there_is_no_gap)_by_a_learned_potential": 1.28, "zero-point_energy_by_a_learned_potential_in_meV_per_atom": 41.7, "vibrational_entropy_at_298_K_by_a_learned_potential_in_J/(K·mol_of_atoms)": 28.8, "harmonic_heat_capacity_at_298_K_by_a_learned_potential_in_J/(K·mol_of_atoms)": 22.2}, "notes_on_the_results": {"notes": ["Stability: no mode is imaginary at the wavevectors that were calculated, and the interpolation finds none between them, though it can miss a weak instability to a uniform strain.", "At Γ the optical modes are at 72, 80, 87, 99, 113, 114, 142, 144, 147, 157, 173, 223, 258, 271, 278, 295, 311, 317, 321, 323, 337, 338, 339, 377, 378, 399 and 400 cm⁻¹. The whole spectrum's top is 425 cm⁻¹.", "On the zone's boundary, where a wave doubles the cell, the lowest mode at each point is 50 cm⁻¹ at q = (1/2, 1/2, 0), 57 cm⁻¹ at q = (0, 0, 1/2), 60 cm⁻¹ at q = (1, 0, 0), 60 cm⁻¹ at q = (1/2, 1/2, 1/2) and 69 cm⁻¹ at q = (1, 0, 1/2). The softest has 63% of its kinetic energy on Ga and 37% on S. Here q is in the reciprocal axes of the conventional cell.", "Branches, with each element's share of their kinetic energy: 14 from 0 to 173 cm⁻¹ (58% Ga, 42% S); 4 from 221 to 279 cm⁻¹ (65% S, 35% Ga); 8 from 295 to 357 cm⁻¹ (84% S, 16% Ga); 2 from 376 to 390 cm⁻¹ (64% S, 36% Ga); 2 from 399 to 425 cm⁻¹ (77% S, 23% Ga). The widest gap between them spans 48 cm⁻¹. The lowest gap runs from 173 to 221 cm⁻¹, and the frequency of its upper edge is 1.28 times that of its lower edge.", "The mean frequency is 224 cm⁻¹. By element it is 176 for Ga and 257 for S. At 298 K the root-mean-square displacement along one axis, averaged over all directions, is 0.105 Å for Ga and 0.110 Å for S.", "The zero-point energy is 41.7 meV per atom, and the vibrational free energy, with it, is −3 meV per atom at 298 K, −121 at 600 K and −336 at 1000 K. At 298 K the entropy is 28.8 and the heat capacity at constant volume 22.2 J/(K·mol of atoms), which is 89% of 3R. These leave out anharmonicity, thermal expansion and any part of the electrons or spins.", "Along (ζ, 0, 0), ζ = 0: 0 (×3), 72, 80, 87, 99, 113, 114, 142, 144, 147, 157, 173, 223, 258, 271, 278, 295, 311, 317, 321, 323, 337, 338, 339, 377, 378, 399, 400; ζ = 1/2*: 29, 45, 58, 72, 86, 90, 104, 113, 123, 129, 142, 148, 148, 169, 228, 259, 264, 273, 299, 315, 315, 323, 331, 338, 339, 355, 378, 387, 400, 409; ζ = 1: 60, 70, 73, 78, 91, 104, 111, 114, 118, 131, 134, 140, 152, 160, 240, 251, 261, 269, 303, 312, 317, 328, 331, 337, 341, 355, 378, 390, 400, 409.", "Along (0, ζ, 0), ζ = 0: as above; ζ = 1/2*: 52, 62, 79, 81, 85, 92, 100, 109, 114, 118, 131, 143, 156, 165, 231, 259, 270, 277, 303, 307, 319, 326, 329, 335, 339, 347, 379, 386, 402, 422; ζ = 1: 60, 70, 73, 78, 91, 104, 111, 114, 118, 131, 134, 140, 152, 160, 240, 251, 261, 269, 303, 312, 317, 328, 331, 337, 341, 355, 378, 390, 400, 409.", "Along (0, 0, ζ), ζ = 0: as above; ζ = 1/4*: 24, 34, 68, 71, 77, 91, 101, 122, 122, 137, 143, 151, 154, 169, 222, 247, 269, 273, 313, 313, 316, 321, 326, 339, 341, 345, 378, 378, 400, 400; ζ = 1/2: 57 (×2), 62 (×2), 102 (×2), 121 (×2), 133 (×2), 139 (×2), 161 (×2), 227 (×2), 268 (×2), 314 (×2), 322 (×2), 336 (×2), 350 (×2), 379 (×2), 400 (×2)."]}, "run_times": {"this_calculation": ["The learned potential PET-MAD, relaxation, and finite-displacement phonons in a supercell (240 atoms, 60 displacements): 46 s on 4 vCPUs (AMD EPYC).", "phonopy, phonon spectrum and thermal properties from given force constants (10 atoms): 2 s on 4 vCPUs (AMD EPYC).", "phonopy, phonon dispersion from given force constants (10 atoms): 1 s on 4 vCPUs (AMD EPYC).", "Together these used 3.3 vCPU-minutes."]}}